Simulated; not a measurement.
{"series": "Guests put into the same voids of amorphous ZrB₂, in which only the guest changes", "guest": "Be", "host": "amorphous ZrB₂", "what": "One extra Be atom, put in turn into each cell's roomiest void and the roomiest that lies 4.5 Å or more from that, and the lowest way that was found out of the place in which it comes to rest. That can be the site of a host atom, which it has pushed away. These are single hops, often uphill or with neighbours moving too, and not a path across the film.", "method": "Plane-wave PAW DFT in our DFT code, in neutral cells at the host's own lattice, with a Gaussian smearing of 0.1 eV and no vibrational terms. r²SCAN relaxed the atoms to about 0.025 eV/Å, and ran climbing-image elastic bands to 0.06, at the one k-point (¼, ¼, ¼) and without the program's default test that a top has only one unstable direction. Its energies are single points with a search for lower electronic states, on a shifted 2×2×2 mesh, with a smooth cutoff centred on 510 eV, and are extrapolated to no smearing. PBEsol and RPBE have the same structures, scaled to the host's volume in that functional, with no relaxation or search of their own, so a very low barrier can come out negative. They start from r²SCAN's state, or for a foreign guest from V to Ni afresh, with a moment on it.", "search": "The learned potential PET-MAD-S 1.6 let the guest fall, up to six times, to any lower state that it found within 2 Å or behind a barrier under 0.3 eV. It then pulled it in up to 16 directions until it rested in a well 2 Å or more away, and relaxed up to six of those paths. r²SCAN ran up to four of the lowest. From r²SCAN's start, another learned potential then made bands to up to 32 points around the guest, and r²SCAN ran up to three of the lowest. Where r²SCAN met a lower start, both searches proposed again from there, for up to six rounds in all. r²SCAN's lowest band from the last start that moves the guest 1.8 Å or more is given, with any that ends in a well preferred.", "definitions": "The solution energy is the cell's with the guest, less the host's and that of an atom of the guest's element. Where the host relaxed to a lower state once the guest was taken out, that state is the reference (host_settled_by_eV). The barrier is the path's top over its start, and the top over the element is the sum of those two. Any settling of the glass along the path counts in its top and end. An element's reference is its crystal, relaxed in each functional: hexagonal close-packed Be. A rate is (kT/h) exp(−barrier/kT), with that prefactor assumed, for a guest that is already at the start. It ignores the hop back, and so is no rate of diffusion. Neighbours lie within 0.45 Å of the sum of the two covalent radii. Charges and volumes are Bader's, and are null where the program warned of unstable basins at or beside the guest, and for Be, whose charges proved erratic. Moments are Hirshfeld's, and in a host that is otherwise no magnet a small one on the cell alone may be an artefact. atoms_near lists those within 3.6 Å of the guest, by their x, y and z from it in Å. band is at the one k-point, and gives each image's distance of the guest from its start in Å, and its energy in eV. Of the other bands, an unfinished one was usually stopped as too high, so its top is no saddle, and one to no well ends under 0.05 eV below its top. band's_warnings are the program's own codes. estimated_change_at_a_relaxed_volume_eV comes from the pressures and the bulk modulus, and isn't included in any value.", "lab_check": "This missed its check. It rests on three loose measurements of Cu's activation energy, with a mark of 25% on average. The last probably includes the energy of solution, and our mean top over the element is 58% under it. We found no value that we could use for amorphous Ta–N, Ta–Si–N, Ti–Si–N, W–N or a carbide. In 32 scored cases in metallic glasses the same barrier was on average 53% off, and too low in all. So these single hops' barriers and rates shouldn't be taken for those of long-range diffusion. No solution energy was checked.", "known_errors": "Sites differ, so in nitrides and carbides a case's mean solution energy has a standard error of about 0.24 eV (34% of its typical size), and its mean barrier one of 0.23 eV (18%). In other hosts those are 0.16 eV (26%) and 0.18 eV (16%). A missed path leaves a barrier too high, and a missed site leaves a solution energy too high and usually its barrier too low. A settling of the glass that no run exposed counts as binding, and leaves a solution energy too low. The later rounds of the search lowered the first round's top by over 0.1 eV in 161 of 791 voids. In 5% of hops the motion across the top is chiefly the host's, so the barrier of the guest's own step may differ. In 15 cases, a search twice as hard from another seed moved 90 solution energies by a mean of 0.24 eV (31% of their mean size): 22 down and 14 up by over 0.1 eV, and at worst by 2.0. It moved 88 barriers by a mean of 0.29 eV (22% of their mean size): 22 down and 24 up by over 0.1 eV, and at worst by 2.5. It moved those 15 cases' mean barriers by a mean of 0.16 eV (12% of their mean size). Going from the one k-point to the mesh moved 1309 barriers of voids and vacancies by a mean of 0.05 eV (5% of their mean size), and a 3×3×3 mesh then moved 16 voids' barriers by a mean of 0.02 eV (1% of their mean size). VASP's r²SCAN, on the same structures, differed from 23 barriers by a mean of 0.005 eV (0.5% of their mean size). The test of a top's order left 13 voids' barriers unchanged, 12 of them in metallic glasses. Three more, in trial cells of nitrides, gave no comparison, as the repeat found a lower start. No larger cell was tried.", "the_host": {"cells": "3 periodic cells with no surface, chosen from four or five for a low energy and no strong Bragg peak, though so small a cell can be partly ordered or demixed. Learned potentials quenched them from the melt (NEP89, under 1 GPa, at about 9 and 40 K/ps). The learned PET-MAD-S 1.6 annealed each briefly and kept whichever of 600 or more local disturbances, swaps of unlike atoms among them, lowered it, and r²SCAN relaxed it to about zero stress. Such a glass can still settle further, and a deposited film can be more porous, less pure or crystalline.", "atoms_in_a_cell": {"B": 80, "Zr": 40}, "in_r²SCAN_without_spin": {"density_g_cm3": 5.58, "one_cell's_rough_bulk_modulus_GPa": 190, "states_at_the_Fermi_level_per_eV_and_atom": 0.25, "mean_Bader_charges_e": {"B": -0.79, "Zr": 1.57}}}, "over_the_voids": {"solution_energy_eV": {"count": 6, "mean": {"r²SCAN": -0.27, "PBEsol": -0.47, "RPBE": -0.32}, "r²SCAN's_range": [-0.52, -0.01], "r²SCAN's_standard_error": 0.07, "methods'_agreement_beyond_0.05_eV": {"on_each_member's_sign": {"agree": 5, "disagree": 0, "too_close_to_tell": 1}, "on_each_pair's_order": {"agree": 11, "disagree": 0, "too_close_to_tell": 4}}}, "barrier_eV": {"count": 6, "mean": {"r²SCAN": 1.5, "PBEsol": 1.65, "RPBE": 1.45}, "r²SCAN's_range": [0.89, 2.62], "r²SCAN's_standard_error": 0.25, "methods'_agreement_beyond_0.05_eV": {"on_each_member's_sign": {"agree": 6, "disagree": 0}, "on_each_pair's_order": {"agree": 14, "disagree": 0, "too_close_to_tell": 1}}}, "top_over_the_element_eV": {"count": 6, "mean": {"r²SCAN": 1.23, "PBEsol": 1.18, "RPBE": 1.14}, "r²SCAN's_range": [0.64, 2.34], "r²SCAN's_standard_error": 0.24, "methods'_agreement_beyond_0.05_eV": {"on_each_member's_sign": {"agree": 6, "disagree": 0}, "on_each_pair's_order": {"agree": 12, "disagree": 0, "too_close_to_tell": 3}}}}, "voids": [{"cell": 1, "solution_energy_eV": {"r²SCAN": -0.28, "PBEsol": -0.43, "RPBE": -0.32}, "barrier_eV": {"r²SCAN": 2.62, "PBEsol": 2.71, "RPBE": 2.5}, "top_over_the_element_eV": {"r²SCAN": 2.34, "PBEsol": 2.28, "RPBE": 2.19}, "end_over_start_eV": {"r²SCAN": 1.53, "PBEsol": 1.57, "RPBE": 1.47}, "log10_of_the_hop's_rate_per_s": {"100 °C": {"r²SCAN": -22.6, "PBEsol": -23.7, "RPBE": -20.9, "spread": 2.8}, "400 °C": {"r²SCAN": -6.5, "PBEsol": -7.1, "RPBE": -5.6, "spread": 1.5}}, "in_r²SCAN": {"start's_distance_from_the_void_Å": 0.5, "at_the_start": {"neighbours": {"B": {"count": 4, "shortest_Å": 1.9, "mean_Å": 1.97}, "Zr": {"count": 5, "shortest_Å": 2.54, "mean_Å": 2.62}}, "charge_e": null, "moment_μB": 0.0}, "host_atoms_displaced_over_1_Å_at_the_start": {}, "rise_in_the_cell's_pressure_on_insertion_GPa": 0.78, "estimated_change_at_a_relaxed_volume_eV": {"solution_energy": -0.02, "barrier": -0.05}, "at_the_top": {"neighbours": {"B": {"count": 3, "shortest_Å": 1.76, "mean_Å": 1.84}, "Zr": {"count": 4, "shortest_Å": 2.3, "mean_Å": 2.6}}, "charge_e": null, "moment_μB": 0.0}, "moving_most_across_the_top": "the guest", "at_the_end": {"neighbours": {"B": {"count": 4, "shortest_Å": 1.89, "mean_Å": 1.93}, "Zr": {"count": 4, "shortest_Å": 2.35, "mean_Å": 2.42}}, "charge_e": null, "moment_μB": 0.0}, "jump_Å": 3.07, "neighbours_left_behind": 7, "other_atoms_that_moved_over_1_Å": [], "band": [[0.0, 0.0], [0.1, 0.25], [0.5, 1.11], [1.1, 1.93], [1.7], [2.2, 1.98], [2.8, 1.46], [3.1, 1.28]], "other_bands'_tops_eV": ["2.33", "2.33", "2.46", "2.46", "2.90"], "moved_with_spin": false, "rise_in_the_cell's_pressure_from_start_to_top_GPa": 0.8}}, {"cell": 1, "solution_energy_eV": {"r²SCAN": -0.19, "PBEsol": -0.42, "RPBE": -0.26}, "barrier_eV": {"r²SCAN": 1.47, "PBEsol": 1.69, "RPBE": 1.42}, "top_over_the_element_eV": {"r²SCAN": 1.27, "PBEsol": 1.27, "RPBE": 1.16}, "end_over_start_eV": {"r²SCAN": 0.61, "PBEsol": 1.17, "RPBE": 0.71}, "log10_of_the_hop's_rate_per_s": {"100 °C": {"r²SCAN": -6.9, "PBEsol": -10.0, "RPBE": -6.3, "spread": 3.7}, "400 °C": {"r²SCAN": 2.2, "PBEsol": 0.5, "RPBE": 2.5, "spread": 2.0}}, "in_r²SCAN": {"start's_distance_from_the_void_Å": 0.7, "at_the_start": {"neighbours": {"B": {"count": 4, "shortest_Å": 1.82, "mean_Å": 2.02}, "Zr": {"count": 5, "shortest_Å": 2.6, "mean_Å": 2.7}}, "charge_e": null, "moment_μB": 0.0}, "host_atoms_displaced_over_1_Å_at_the_start": {"B": 1}, "rise_in_the_cell's_pressure_on_insertion_GPa": 0.66, "estimated_change_at_a_relaxed_volume_eV": {"solution_energy": -0.01, "barrier": -0.07}, "at_the_top": {"neighbours": {"B": {"count": 3, "shortest_Å": 1.85, "mean_Å": 2.0}, "Zr": {"count": 4, "shortest_Å": 2.59, "mean_Å": 2.79}}, "charge_e": null, "moment_μB": 0.0}, "moving_most_across_the_top": "the guest", "at_the_end": {"neighbours": {"B": {"count": 5, "shortest_Å": 1.84, "mean_Å": 1.94}, "Zr": {"count": 4, "shortest_Å": 2.62, "mean_Å": 2.82}}, "charge_e": null, "moment_μB": 0.0}, "jump_Å": 2.05, "neighbours_left_behind": 4, "other_atoms_that_moved_over_1_Å": ["B 1.6", "B 1.0"], "band": [[0.0, 0.0], [0.1, 0.86], [0.1, 1.11], [1.0], [1.8, 1.33], [2.0, 1.13], [2.0, 0.71]], "other_bands'_tops_eV": ["1.68", "2.03 (unfinished)", "2.66 (unfinished)"], "proposed_paths_that_gave_no_band": 1, "moved_with_spin": false, "rise_in_the_cell's_pressure_from_start_to_top_GPa": 1.19}}, {"cell": 2, "solution_energy_eV": {"PBEsol": -0.47, "RPBE": -0.25}, "barrier_eV": {"PBEsol": 1.56, "RPBE": 1.3}, "top_over_the_element_eV": {"PBEsol": 1.09, "RPBE": 1.04}, "end_over_start_eV": {"PBEsol": 1.28, "RPBE": 1.05}, "log10_of_the_hop's_rate_per_s": {"100 °C": {"r²SCAN": -4.8, "PBEsol": -8.2, "RPBE": -4.6, "spread": 3.6}, "400 °C": {"r²SCAN": 3.3, "PBEsol": 1.5, "RPBE": 3.4, "spread": 1.9}}, "in_r²SCAN": {"start's_distance_from_the_void_Å": 0.2, "at_the_start": {"neighbours": {"B": {"count": 3, "shortest_Å": 1.97, "mean_Å": 2.09}, "Zr": {"count": 6, "shortest_Å": 2.58, "mean_Å": 2.76}}, "charge_e": null, "moment_μB": 0.0}, "host_atoms_displaced_over_1_Å_at_the_start": {}, "rise_in_the_cell's_pressure_on_insertion_GPa": 0.24, "estimated_change_at_a_relaxed_volume_eV": {"solution_energy": 0.0, "barrier": -0.04}, "at_the_top": {"neighbours": {"B": {"count": 3, "shortest_Å": 1.81, "mean_Å": 1.82}, "Zr": {"count": 5, "mean_Å": 2.69}}, "charge_e": null, "moment_μB": 0.0, "atoms_near": "B -0.44 -0.15 -1.74; B 0.75 -0.35 1.62; B 0.21 1.34 1.24; Zr -1.50 -1.78 0.14; Zr 2.25 0.74 -0.03; B 0.19 -1.85 -1.66; B 1.62 -0.95 -1.84; B 1.01 0.72 -2.36; Zr -0.34 2.49 -1.29; Zr 1.57 -2.36 0.30; B -1.19 2.36 1.29; Zr -1.32 0.26 2.77; B -0.75 0.89 -3.05; B 2.39 -0.72 2.14; Zr -2.82 -0.11 -2.13"}, "moving_most_across_the_top": "the guest", "at_the_end": {"neighbours": {"B": {"count": 6, "shortest_Å": 1.86, "mean_Å": 2.01}, "Zr": {"count": 4, "shortest_Å": 2.26, "mean_Å": 2.56}}, "charge_e": null, "moment_μB": 0.0}, "jump_Å": 2.58, "neighbours_left_behind": 6, "other_atoms_that_moved_over_1_Å": [], "band": [[0.0, 0.0], [0.5, 0.24], [1.0, 0.49], [1.6, 0.92], [2.2, 1.31], [2.5, 1.05], [2.6, 0.95]], "other_bands'_tops_eV": ["1.31", "1.78 (unfinished)", "1.78 (unfinished)", "2.00 (unfinished)", "2.15 (unfinished)"], "moved_with_spin": false, "rise_in_the_cell's_pressure_from_start_to_top_GPa": 1.1}}, {"cell": 2, "solution_energy_eV": {"r²SCAN": -0.01, "PBEsol": -0.03, "RPBE": -0.02}, "barrier_eV": {"r²SCAN": 0.89, "PBEsol": 1.07, "RPBE": 0.92}, "top_over_the_element_eV": {"r²SCAN": 0.87, "PBEsol": 1.05, "RPBE": 0.9}, "end_over_start_eV": {"r²SCAN": 0.23, "PBEsol": 0.23, "RPBE": 0.18}, "log10_of_the_hop's_rate_per_s": {"100 °C": {"r²SCAN": 0.9, "PBEsol": -1.6, "RPBE": 0.5, "spread": 2.5}, "400 °C": {"r²SCAN": 6.5, "PBEsol": 5.1, "RPBE": 6.3, "spread": 1.4}}, "in_r²SCAN": {"start's_distance_from_the_void_Å": 0.4, "at_the_start": {"neighbours": {"B": {"count": 5, "shortest_Å": 1.93, "mean_Å": 2.0}, "Zr": {"count": 5, "shortest_Å": 2.46, "mean_Å": 2.68}}, "charge_e": null, "moment_μB": 0.0}, "host_atoms_displaced_over_1_Å_at_the_start": {}, "rise_in_the_cell's_pressure_on_insertion_GPa": 0.88, "estimated_change_at_a_relaxed_volume_eV": {"solution_energy": -0.02, "barrier": -0.02}, "at_the_top": {"neighbours": {"B": {"count": 5, "shortest_Å": 1.75, "mean_Å": 1.87}, "Zr": {"count": 3, "shortest_Å": 2.57, "mean_Å": 2.75}}, "charge_e": null, "moment_μB": 0.0, "atoms_near": "B 1.72 0.31 -0.17; B -1.38 -1.04 0.43; B -1.74 0.71 0.11; B 1.38 -1.26 -0.51; B -1.56 -0.50 -1.18; Zr 0.43 2.11 -1.40; Zr 0.72 -1.66 1.86; B -0.75 -0.45 -2.62; Zr -0.49 -2.68 -1.46; B -1.63 -2.61 0.91; Zr -0.48 2.69 1.75; B 2.89 1.44 -0.33; B 1.80 -2.76 0.14; B -1.91 2.71 -0.32; Zr 1.85 -0.36 -2.83; B 2.05 -2.40 -1.57; Zr 2.41 1.16 2.37"}, "moving_most_across_the_top": "the guest", "at_the_end": {"neighbours": {"B": {"count": 6, "shortest_Å": 1.92, "mean_Å": 1.95}, "Zr": {"count": 5, "shortest_Å": 2.59, "mean_Å": 2.81}}, "charge_e": null, "moment_μB": 0.0}, "jump_Å": 3.08, "neighbours_left_behind": 7, "other_atoms_that_moved_over_1_Å": ["B 2.1"], "band": [[0.0, 0.0], [0.5, 0.48], [1.1, 0.78], [1.3, 0.99], [1.4, 0.86], [1.5, 0.82], [1.7, 0.77], [2.2], [2.9, 0.67], [3.0, 0.52], [3.1, 0.13]], "other_bands'_tops_eV": ["1.13", "1.13 (unfinished)", "2.17 (unfinished)", "2.38 (unfinished)"], "moved_with_spin": false, "rise_in_the_cell's_pressure_from_start_to_top_GPa": 0.45}}, {"cell": 3, "solution_energy_eV": {"r²SCAN": -0.52, "PBEsol": -0.72, "RPBE": -0.57}, "barrier_eV": {"r²SCAN": 1.67, "PBEsol": 1.72, "RPBE": 1.59}, "top_over_the_element_eV": {"r²SCAN": 1.16, "PBEsol": 1.01, "RPBE": 1.01}, "end_over_start_eV": {"r²SCAN": 0.98, "PBEsol": 1.34, "RPBE": 1.04}, "log10_of_the_hop's_rate_per_s": {"100 °C": {"r²SCAN": -9.7, "PBEsol": -10.4, "RPBE": -8.5, "spread": 1.9}, "400 °C": {"r²SCAN": 0.6, "PBEsol": 0.2, "RPBE": 1.3, "spread": 1.1}}, "in_r²SCAN": {"start's_distance_from_the_void_Å": 0.3, "at_the_start": {"neighbours": {"B": {"count": 4, "shortest_Å": 1.95, "mean_Å": 2.02}, "Zr": {"count": 5, "shortest_Å": 2.5, "mean_Å": 2.67}}, "charge_e": null, "moment_μB": 0.0, "atoms_near": "B 1.78 0.76 -0.25; B -0.97 -0.77 1.51; B -0.50 0.92 1.69; B 0.86 1.82 0.82; B -1.14 -0.23 -1.99; B 0.08 -2.11 1.00; Zr 1.59 -1.51 -1.20; Zr -2.52 0.53 -0.12; Zr 1.70 -0.34 2.09; Zr -0.09 2.18 -1.63; B -0.80 2.47 0.98; Zr -1.59 -2.20 -0.70; B -0.50 -1.65 -2.75; B 3.30 -0.12 0.09; B -0.32 -2.11 2.70; B -2.66 -0.69 2.15; B 3.15 0.51 -1.46"}, "host_atoms_displaced_over_1_Å_at_the_start": {}, "rise_in_the_cell's_pressure_on_insertion_GPa": 0.62, "estimated_change_at_a_relaxed_volume_eV": {"solution_energy": -0.01, "barrier": -0.02}, "at_the_top": {"neighbours": {"B": {"count": 3, "shortest_Å": 1.82, "mean_Å": 1.92}, "Zr": {"count": 5, "shortest_Å": 2.38, "mean_Å": 2.76}}, "charge_e": null, "moment_μB": 0.0}, "moving_most_across_the_top": "the guest", "at_the_end": {"neighbours": {"B": {"count": 4, "shortest_Å": 1.87, "mean_Å": 1.95}, "Zr": {"count": 4, "shortest_Å": 2.45, "mean_Å": 2.51}}, "charge_e": null, "moment_μB": 0.0}, "jump_Å": 2.52, "neighbours_left_behind": 7, "other_atoms_that_moved_over_1_Å": [], "band": [[0.0, 0.0], [0.4, 0.4], [1.2, 1.27], [1.8, 1.65], [2.1, 1.43], [2.5, 1.14], [2.5, 1.08]], "other_bands'_tops_eV": ["1.65", "1.65", "1.91 (unfinished)", "1.91 (unfinished)"], "moved_with_spin": false, "rise_in_the_cell's_pressure_from_start_to_top_GPa": 0.61}}, {"cell": 3, "solution_energy_eV": {"r²SCAN": -0.4, "PBEsol": -0.73, "RPBE": -0.48}, "barrier_eV": {"r²SCAN": 1.04, "PBEsol": 1.14, "RPBE": 0.99}, "top_over_the_element_eV": {"r²SCAN": 0.64, "PBEsol": 0.4, "RPBE": 0.51}, "end_over_start_eV": {"r²SCAN": 0.61, "PBEsol": 0.96, "RPBE": 0.72}, "log10_of_the_hop's_rate_per_s": {"100 °C": {"r²SCAN": -1.2, "PBEsol": -2.4, "RPBE": -0.4, "spread": 2.0}, "400 °C": {"r²SCAN": 5.3, "PBEsol": 4.6, "RPBE": 5.8, "spread": 1.2}}, "in_r²SCAN": {"start's_distance_from_the_void_Å": 0.4, "at_the_start": {"neighbours": {"B": {"count": 5, "shortest_Å": 1.95, "mean_Å": 2.07}, "Zr": {"count": 4, "shortest_Å": 2.57, "mean_Å": 2.67}}, "charge_e": null, "moment_μB": 0.0}, "host_atoms_displaced_over_1_Å_at_the_start": {}, "rise_in_the_cell's_pressure_on_insertion_GPa": 0.18, "estimated_change_at_a_relaxed_volume_eV": {"solution_energy": 0.0, "barrier": -0.01}, "at_the_top": {"neighbours": {"B": {"count": 5, "shortest_Å": 1.97, "mean_Å": 2.09}, "Zr": {"count": 4, "shortest_Å": 2.56, "mean_Å": 2.76}}, "charge_e": null, "moment_μB": 0.0}, "moving_most_across_the_top": "B, 2.2 Å from the guest", "at_the_end": {"neighbours": {"B": {"count": 4, "shortest_Å": 1.78, "mean_Å": 1.87}, "Zr": {"count": 5, "shortest_Å": 2.62, "mean_Å": 2.75}}, "charge_e": null, "moment_μB": 0.0}, "jump_Å": 2.05, "neighbours_left_behind": 5, "other_atoms_that_moved_over_1_Å": ["B 2.0", "B 1.9", "B 1.8"], "band": [[0.0, 0.0], [0.2, 0.27], [0.2, 0.36], [0.4, 0.53], [0.9], [1.3, 0.91], [2.0, 0.58]], "other_bands'_tops_eV": ["1.31", "1.68", "1.75 (unfinished)", "1.82 (unfinished)", "1.83 (unfinished)"], "moved_with_spin": false, "rise_in_the_cell's_pressure_from_start_to_top_GPa": 0.59}}], "run_times": ["a search for paths on the learned potential PET-MAD-S 1.6 (121 atoms): 1,939 s on 16 vCPUs (Intel Xeon).", "r²SCAN relaxations and elastic bands in our DFT code, for a guest in a void, 14 runs (121 atoms): 34 to 79 s each on one H100.", "searches for saddles and their ends with a learned potential, and not DFT, 7 runs (121 atoms): 47 to 129 s each on one shared H100.", "searches for lower electronic states, and single points in r²SCAN, PBEsol and RPBE, in our DFT code, 8 runs (120 to 121 atoms): 23 to 78 s each on one H100.", "a search for paths on the learned potential PET-MAD-S 1.6 (121 atoms): 2,176 s on 4 vCPUs (AMD EPYC).", "r²SCAN relaxation of an element's crystal in our DFT code (2 atoms): 7 s on 8 vCPUs (AMD EPYC).", "PBEsol relaxation of an element's crystal in our DFT code (2 atoms): 6 s on 8 vCPUs (AMD EPYC).", "RPBE relaxation of an element's crystal in our DFT code (2 atoms): 6 s on 8 vCPUs (AMD EPYC).", "searches for lower electronic states, and single points in r²SCAN, PBEsol and RPBE, in our DFT code (120 atoms): 20 s on one H200."]}